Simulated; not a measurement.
{"formula": "Mg6In3Al", "space_group": "P-3m1", "property": "relaxed structure and formation energy", "method": {"name": "r²SCAN", "program": "dft", "known_error": "On alloys and other crystals with few anions or none in our tests, it missed measured formation enthalpies by 0.05 eV per atom and volumes by 1.5% on average. Its competing phases and elements may have used any of our builds. Put on one zero, their energies agreed within 0.13 meV per atom in nine of ten, but about one magnetic run in fifty ended in another state."}, "notes": ["A learned potential took the relaxation's first steps, and DFT finished it. No distortion of lower symmetry was looked for, except any that an order of spins or orbitals brings, so the crystal may be unstable against one.", "The hull is built from a list of measured and predicted phases of these elements, in the same method. Most of those were relaxed by a learned potential and then loosely by DFT, which in a few left the potential's cell as it was.", "The states at the Fermi level are averaged over about 0.1 eV.", "A label such as Mg1 counts that element's sites, in the structure's order.", "The formation energy is relative to hcp Mg, tetragonal In and fcc Al.", "Our list of phases has no other structure of this formula, so none was compared."], "structure": {"cell": {"a": 3.255, "c": 24.568}, "sites": [["Mg", "2d", "1/3", "2/3", 0.1008], ["Mg", "2d", "1/3", "2/3", 0.4066], ["Mg", "2d", "1/3", "2/3", 0.7954], ["In", "1a", 0, 0, 0], ["In", "2c", 0, 0, 0.3056], ["Al", "1b", 0, 0, 0.5]], "relaxed_in": "r²SCAN", "before_relaxation": {"source": "a calculated one from the Alexandria database", "space_group": "P-3m1", "cell": {"a": 3.249, "c": 25.161}, "sites": [["Mg", "2d", "1/3", "2/3", 0.102], ["Mg", "2d", "1/3", "2/3", 0.4071], ["Mg", "2d", "1/3", "2/3", 0.7962], ["In", "1a", 0, 0, 0], ["In", "2c", 0, 0, 0.3055], ["Al", "1b", 0, 0, 0.5]]}}, "values": {"formation_energy_eV_per_atom": -0.023, "energy_above_hull_meV_per_atom": 94, "cohesive_energy_eV_per_atom": 2.13, "band_gap_eV": 0.0, "states_at_fermi_level_per_eV_per_atom": 0.38, "unenhanced_sommerfeld_coefficient_mJ_per_K2_per_mol_of_atoms": 0.89, "density_g_per_cm3": 3.81, "volume_Å3_per_atom": 22.54, "magnetic_order": "none", "dimensions_of_bonding": 3, "is_polar": false, "nearest_neighbours_Å": {"Mg–Al": 2.97, "Mg–In": 3.11}, "neighbours": {"Mg1": "3 In at 3.11 Å and 9 Mg (3 at 3.17 and 6 at 3.25 Å) [cuboctahedron]", "Mg2": "3 Al at 2.97 Å, 3 In at 3.11 Å and 6 Mg at 3.25 Å [anticuboctahedron]", "Mg3": "3 In at 3.11 Å and 9 Mg (3 at 3.17 and 6 at 3.25 Å) [cuboctahedron]", "In1": "6 Mg at 3.11 Å and 6 In at 3.25 Å [cuboctahedron]", "In2": "6 Mg at 3.11 Å and 6 In at 3.25 Å [cuboctahedron]", "Al": "6 Mg at 2.97 Å and 6 Al at 3.25 Å [cuboctahedron]"}, "lowest_mixture_of_other_formulas": [{"formula": "Mg2In", "space_group": "P-62m", "share_of_atoms": 0.9, "formation_energy_eV_per_atom": -0.13, "structure_is_from": "the Materials Project"}, {"formula": "Al", "share_of_atoms": 0.1}], "energy_above_that_mixture_meV_per_atom": 94}, "notes_on_the_results": {"notes": ["No moments survive from a start with parallel spins."]}, "run_times": {"relaxation_and_ground_state": ["The learned potential PET-MAD, first guess at the structure, which DFT may not use (10 atoms): 10 s on 4 vCPUs (AMD EPYC).", "r²SCAN single point, 4 runs (10 atoms): from 7 s (225 k-points, light settings) to 18 s (450 k-points) on 4 vCPUs (AMD EPYC), summing to 52 s.", "r²SCAN relaxation (10 atoms, 225 k-points, 5 steps): 8 s on 16 vCPUs (AMD EPYC).", "r²SCAN single point with band energies (10 atoms, 288 k-points, bands at 131 k-points): 9 s on 16 vCPUs (AMD EPYC).", "Together these used 8.7 vCPU-minutes."]}}